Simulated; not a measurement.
{"formula": "Tl2CeMgSe4", "space_group": "P2/m", "property": "band gap", "method": {"name": "HSE06, without phonons or spin–orbit coupling, but for the values that name the coupling", "program": "dft", "known_error": "In our three tests on gaps that end in an empty f level, HSE06 without spin–orbit coupling lay 0 to 1.1 eV above the measured optical gap."}, "notes": ["The change that spin–orbit coupling makes to the gap is from HSE06 made self-consistent with it.", "Coordinates of k are in the reciprocal axes of the conventional cell.", "The remaining notes are on the crystal's structure and ground state.", "r²SCAN leaves the 4f electron of trivalent Ce at the Fermi level, which can make an insulator a metal. A partly filled 4f shell has several states in r²SCAN, and a calculation can end in one that is up to 0.1 eV per atom above the lowest."], "caution": "The crystal's structure or ground state is in some doubt; see the notes after the results.", "values": {"band_gap_eV": 0.94, "gap_type": "indirect", "valence_top_at": "zone-boundary point k = (0, 0, 0.5)", "conduction_bottom_at": "zone-boundary point k = (0.5, 0.5, −0.5)", "least_direct_gap_eV": 1.34, "least_direct_gap_at": "zone-boundary point k = (0, 0, 0.5)", "band_gap_with_spin_orbit_eV": 0.85, "least_direct_gap_with_spin_orbit_eV": 1.27}, "structure": {"cell": {"a": 6.958, "b": 4.153, "c": 8.014, "beta": 107.49}, "sites": [["Tl", "1a", 0, 0, 0], ["Tl", "1e", 0.5, 0.5, 0], ["Ce", "1f", 0, 0.5, 0.5], ["Mg", "1g", 0.5, 0, 0.5], ["Se", "2m", 0.2409, 0, 0.7074], ["Se", "2n", 0.2722, 0.5, 0.3017]], "relaxed_in": "r²SCAN+rVV10", "starting_structure": "a calculated one from the Alexandria database"}, "ground_state": {"method": "r²SCAN+rVV10", "program": "dft", "energy_above_hull_meV_per_atom": 33, "band_gap_eV": 0.4, "band_gap_with_spin_orbit_eV": 0.27, "magnetic_order": "none"}, "notes_on_the_results": {"notes": ["The coupling changes the ground state's gap by at most a third, and on average narrows its direct gaps by under a third of the least one, so the bands are taken not to be inverted by it.", "The remaining notes are on the crystal's structure and ground state.", "Its Ce comes out tetravalent, with no moment, which is doubtful in a compound without N, O, F or Cl: in our tests Ce was trivalent in all 30 such compounds that had a gap and a measured structure, though most of their formulas ask for that. So the real crystal, if it exists, may have moments on Ce, and then a narrower gap or none, whatever the method's usual error."]}, "run_times": {"this_property": ["HSE06 single point with band energies, 2 runs (8 atoms): 1.9 min (45 k-points, bands at 8 k-points) and 2.5 min (72 k-points, bands at 5 k-points) on 16 vCPUs (Intel Xeon).", "HSE06 single point, 2 runs (8 atoms): 42 s (45 k-points) and 2.0 min (72 k-points) on 16 vCPUs.", "HSE06+SOC single point with band energies (8 atoms, 45 k-points, bands at 2 k-points): 19 min on 16 vCPUs (Intel Xeon).", "Together these used 6.9 vCPU-hours."]}}